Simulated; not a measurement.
{"formula": "PtCrSnO6", "space_group": "P4_2nm", "property": "phonon spectrum", "method": {"name": "harmonic phonons by finite displacements in r²SCAN", "program": "The DFT code for the forces and phonopy 4.13 for the interpolation, with our own scripts for the force constants and sums", "known_error": "In our tests of r²SCAN on magnetic insulators, mostly with a U, the highest optical frequency at Γ, without any longitudinal shift, was typically 1% from the measured one and at worst 35% (17 crystals), and the entropy, which lacks the spins' part, up to 22% too low (4)."}, "notes": ["The force constants are from frozen waves at 6 distinct wavevectors, on a superlattice that is at least 9 Å across.", "On a superlattice under 10 Å across the displacements may be off by 5% or more, since it has few of the long waves on which they rest.", "The sums over the modes are given whether or not the crystal survives to each temperature, and leave out anharmonicity, thermal expansion and the spins' part.", "An instability between the calculated wavevectors could be missed, as could a weak one to a uniform strain.", "The Debye temperature is that of a Debye spectrum with the same mean frequency, and can lie far from the usual one, which rests on the sound waves.", "The dispersion's lines are in the reciprocal axes of the conventional cell, and run from Γ up to the wave that doubles the primitive cell. A point with * is interpolated, which is least sure for the lowest branches, and can make a real mode imaginary. On a superlattice under 10 Å across, a low mode with * can be off by half or more, as one was in our test of HfVGe. Without the LO–TO splitting, its longitudinal modes may be too low at ζ = 0, and any interpolated point is less sure.", "The values leave out spin–orbit coupling.", "The remaining notes are on the crystal's structure and ground state.", "r²SCAN can choose the wrong magnetic order, or give one to a crystal that really has none."], "caution": "Some of these results are doubtful; see the notes after them.", "values": {"has_imaginary_modes": false, "highest_frequency_cm-1": 768, "optical_frequencies_at_gamma_cm-1": [105, 105, 126, 145, 145, 172, 195, 195, 219, 227, 246, 246, 261, 277, 277, 278, 306, 306, 322, 326, 326, 331, 334, 334, 361, 367, 376, 443, 443, 505, 505, 543, 546, 555, 555, 567, 579, 592, 593, 593, 612, 612, 620, 627, 646, 656, 656, 730, 733, 761, 764], "frequencies_at_zone_boundary_cm-1": {"Z": [55, 55, 68, 68, 133, 133, 162, 162, 170, 170, 195, 195, 224, 224, 244, 244, 281, 281, 297, 297, 305, 305, 328, 328, 335, 335, 358, 358, 372, 372, 444, 444, 503, 503, 544, 544, 555, 555, 580, 580, 592, 592, 607, 607, 616, 616, 636, 636, 655, 655, 734, 734, 763, 763], "M": [92, 92, 112, 112, 134, 134, 164, 164, 189, 189, 220, 220, 237, 237, 246, 246, 261, 261, 272, 272, 299, 299, 311, 311, 349, 349, 351, 351, 384, 384, 461, 461, 512, 512, 533, 533, 563, 563, 579, 579, 593, 593, 596, 596, 612, 612, 644, 644, 666, 666, 728, 728, 760, 760], "A": [95, 95, 110, 110, 150, 150, 160, 179, 197, 202, 202, 217, 227, 229, 229, 249, 260, 262, 262, 262, 295, 295, 301, 318, 349, 349, 359, 364, 397, 397, 452, 452, 509, 509, 528, 530, 565, 565, 572, 587, 590, 590, 599, 600, 616, 616, 636, 650, 664, 664, 725, 734, 759, 762], "X": [117, 117, 146, 146, 147, 147, 158, 158, 173, 173, 189, 189, 223, 223, 250, 250, 274, 274, 288, 288, 294, 294, 319, 319, 351, 351, 356, 356, 380, 380, 461, 461, 533, 533, 542, 542, 559, 559, 566, 566, 580, 580, 601, 601, 624, 624, 682, 682, 701, 701, 717, 717, 745, 745], "R": [121, 121, 147, 147, 151, 151, 154, 154, 175, 175, 204, 204, 210, 210, 262, 262, 266, 266, 268, 268, 296, 296, 317, 317, 355, 355, 370, 370, 372, 372, 466, 466, 521, 521, 550, 550, 554, 554, 570, 570, 582, 582, 600, 600, 623, 623, 683, 683, 700, 700, 718, 718, 745, 745]}, "dispersion_cm-1": {"(ζ, 0, 0)": {"ζ = 0": [0, 0, 0, 105, 105, 126, 145, 145, 172, 195, 195, 219, 227, 246, 246, 261, 277, 277, 278, 306, 306, 322, 326, 326, 331, 334, 334, 361, 367, 376, 443, 443, 505, 505, 543, 546, 555, 555, 567, 579, 592, 593, 593, 612, 612, 620, 627, 646, 656, 656, 730, 733, 761, 764], "ζ = 1/4*": [64, 91, 104, 115, 125, 145, 154, 161, 164, 185, 188, 211, 217, 234, 252, 258, 273, 281, 284, 293, 299, 314, 319, 322, 333, 341, 357, 362, 365, 382, 450, 471, 492, 516, 547, 550, 554, 560, 563, 574, 583, 592, 603, 604, 619, 635, 643, 648, 677, 680, 726, 728, 754, 760], "ζ = 1/2": [117, 117, 146, 146, 147, 147, 158, 158, 173, 173, 189, 189, 223, 223, 250, 250, 274, 274, 288, 288, 294, 294, 319, 319, 351, 351, 356, 356, 380, 380, 461, 461, 533, 533, 542, 542, 559, 559, 566, 566, 580, 580, 601, 601, 624, 624, 682, 682, 701, 701, 717, 717, 745, 745]}, "(ζ, ζ, 0)": {"ζ = 0": [0, 0, 0, 105, 105, 126, 145, 145, 172, 195, 195, 219, 227, 246, 246, 261, 277, 277, 278, 306, 306, 322, 326, 326, 331, 334, 334, 361, 367, 376, 443, 443, 505, 505, 543, 546, 555, 555, 567, 579, 592, 593, 593, 612, 612, 620, 627, 646, 656, 656, 730, 733, 761, 764], "ζ = 1/4*": [66, 89, 108, 137, 151, 152, 158, 160, 171, 186, 197, 199, 220, 237, 245, 256, 261, 273, 280, 290, 298, 310, 319, 328, 336, 337, 360, 363, 366, 387, 455, 470, 509, 511, 537, 549, 557, 560, 563, 574, 584, 594, 595, 609, 622, 628, 644, 662, 671, 698, 715, 718, 751, 768], "ζ = 1/2": [92, 92, 112, 112, 134, 134, 164, 164, 189, 189, 220, 220, 237, 237, 246, 246, 261, 261, 272, 272, 299, 299, 311, 311, 349, 349, 351, 351, 384, 384, 461, 461, 512, 512, 533, 533, 563, 563, 579, 579, 593, 593, 596, 596, 612, 612, 644, 644, 666, 666, 728, 728, 760, 760]}, "(0, 0, ζ)": {"ζ = 0": [0, 0, 0, 105, 105, 126, 145, 145, 172, 195, 195, 219, 227, 246, 246, 261, 277, 277, 278, 306, 306, 322, 326, 326, 331, 334, 334, 361, 367, 376, 443, 443, 505, 505, 543, 546, 555, 555, 567, 579, 592, 593, 593, 612, 612, 620, 627, 646, 656, 656, 730, 733, 761, 764], "ζ = 1/4*": [31, 31, 69, 90, 90, 139, 155, 155, 172, 194, 194, 203, 212, 245, 245, 249, 278, 278, 288, 302, 302, 317, 327, 327, 334, 334, 343, 362, 369, 375, 444, 444, 504, 504, 544, 544, 555, 555, 572, 581, 592, 592, 594, 614, 614, 622, 626, 643, 655, 655, 731, 734, 761, 764], "ζ = 1/2": [55, 55, 68, 68, 133, 133, 162, 162, 170, 170, 195, 195, 224, 224, 244, 244, 281, 281, 297, 297, 305, 305, 328, 328, 335, 335, 358, 358, 372, 372, 444, 444, 503, 503, 544, 544, 555, 555, 580, 580, 592, 592, 607, 607, 616, 616, 636, 636, 655, 655, 734, 734, 763, 763]}}, "density_of_states": {"bin_width_cm-1": 40, "percent_of_modes": [0, 1, 4, 7, 8, 5, 9, 8, 7, 6, 0, 4, 3, 6, 11, 6, 5, 3, 5, 1]}, "mean_frequency_cm-1": 404, "mean_frequency_by_element_cm-1": {"Pt": 206, "Cr": 320, "Sn": 207, "O": 483}, "debye_temperature_of_the_mean_frequency_K": 774, "widest_gap_cm-1": 46, "branch_groups": [{"branches": 30, "range_cm-1": [0, 397], "kinetic_energy_percent": {"O": 45, "Sn": 19, "Pt": 19, "Cr": 18}}, {"branches": 2, "range_cm-1": [443, 477], "kinetic_energy_percent": {"O": 95}}, {"branches": 18, "range_cm-1": [492, 702], "kinetic_energy_percent": {"O": 94}}, {"branches": 2, "range_cm-1": [711, 734], "kinetic_energy_percent": {"O": 97}}, {"branches": 2, "range_cm-1": [745, 768], "kinetic_energy_percent": {"O": 98}}], "zero_point_energy_meV_per_atom": 75.1, "vibrational_free_energy_meV_per_atom": {"50 K": 75, "100 K": 74, "200 K": 67, "298 K": 54, "600 K": -21, "1000 K": -176}, "vibrational_entropy_J_per_K_mol_atoms": {"50 K": 0.7, "100 K": 3.2, "200 K": 9.9, "298 K": 16.3, "600 K": 30.7, "1000 K": 42.8}, "isochoric_heat_capacity_J_per_K_mol_atoms": {"50 K": 1.8, "100 K": 6.2, "200 K": 13.6, "298 K": 18.0, "600 K": 22.7, "1000 K": 24.1}, "isochoric_specific_heat_at_298_K_J_per_g_K": 0.35, "mean_on_site_force_constant_N_per_m": {"Pt": 681, "Cr": 358, "Sn": 389, "O": 251}, "rms_displacement_along_one_axis_at_298_K_Å": {"Pt": 0.046, "Cr": 0.054, "Sn": 0.054, "O": 0.071}, "rms_displacement_along_one_axis_at_0_K_Å": {"Pt": 0.024, "Cr": 0.035, "Sn": 0.029, "O": 0.052}, "rms_displacement_by_axis_at_298_K_Å": {"Pt": {"c": 0.043, "perpendicular to c": 0.047}, "Cr": {"c": 0.049, "perpendicular to c": 0.056}, "Sn": {"c": 0.048, "perpendicular to c": 0.057}, "O": {"c": 0.061, "perpendicular to c": 0.076}}}, "structure": {"cell": {"a": 4.569, "c": 9.321}, "sites": [["Pt", "2a", 0, 0, 0], ["Cr", "2a", 0, 0, 0.3354], ["Sn", "2a", 0, 0, 0.6662], ["O", "4c", 0.185, 0.185, 0.1726], ["O", "4c", 0.2026, 0.2026, 0.8363], ["O", "4c", 0.1931, 0.1931, 0.4937]], "relaxed_in": "r²SCAN", "starting_structure": "a calculated one from the Alexandria database"}, "ground_state": {"method": "r²SCAN", "program": "dft", "energy_above_hull_meV_per_atom": 46, "magnetic_order": "ferromagnetic"}, "notes_on_the_results": {"notes": ["With so small a gap the electrons are smeared by 0.15 eV, as a metal's are, which can put some of them across it.", "The band gap in r²SCAN is too small for Born charges, so the LO–TO splitting is left out near Γ, and the top of each band of modes may be too low. So may the highest frequency, and any gap between the bands may be too wide or not be real.", "The zone's boundary is listed only where a wave doubles the cell. The softest mode there has 38% of its kinetic energy on Pt, 34% on Sn, 18% on O and 10% on Cr, and moves the atoms mostly perpendicular to c. Sn moves furthest.", "The forces are those of its calculated ferromagnetic order at 0 K.", "The remaining notes are on the crystal's structure and ground state.", "Without a U, the gap in r²SCAN of a compound with moments on an open d shell can be several times too narrow."]}, "run_times": {"this_property": ["r²SCAN single point, 74 runs (spin-polarised): from 24 s (18 atoms, 256 k-points) to 2.0 min (36 atoms, 128 k-points) on 16 vCPUs (AMD EPYC), summing to 1.8 h.", "phonopy, phonon spectrum and thermal properties from given force constants (18 atoms): 2 s on 4 vCPUs (AMD EPYC).", "phonopy, phonon density of states from given force constants (18 atoms): 1 s on 4 vCPUs (AMD EPYC).", "phonopy, phonon dispersion from given force constants (18 atoms): 2 s on 4 vCPUs (AMD EPYC).", "Together these used 29 vCPU-hours."]}}